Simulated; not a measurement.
{"formula": "LiTl2NpSe4", "space_group": "P2/m", "property": "relaxed structure and formation energy", "method": {"name": "r²SCAN+rVV10", "program": "dft", "known_error": "On compounds of Pa to Cm in our tests, with or without rVV10, it missed over 50 measured formation enthalpies by 0.07 to 0.08 eV per atom and 147 volumes by 2.2% on average."}, "notes": ["A learned potential took the relaxation's first steps, and DFT finished it. No distortion of lower symmetry was looked for, except any that an order of spins or orbitals brings, so the crystal may be unstable against one.", "The values with spin–orbit coupling rest on a further run, with no atom moved and the spins started along c. All the others leave it out. With Pa to Cm we haven't tested the coupling's effect on the formation energy against measurement, and it can differ much between functionals and between programs.", "The hull is built from a list of measured and predicted phases of these elements, in the same method. Most of those were relaxed by a learned potential and then loosely by DFT, which in a few left the potential's cell as it was.", "In our tests the cohesive energies of Th to Cm missed by up to 1 eV per atom.", "Without spin–orbit coupling, which lowers free atoms of Tl, Pb, Bi and Po, the cohesive energy is too high.", "A label such as Tl1 counts that element's sites, in the structure's order.", "The formation energy is relative to bcc Li, hcp Tl, α-Np and trigonal Se.", "Our list of phases has no other structure of this formula, so none was compared.", "A partly filled 5f shell has several states in r²SCAN, and a calculation can end in one that is up to 0.1 eV per atom above the lowest, with another gap and another ranking of the magnetic orders.", "The moments on neptunium are the spins alone, without the orbital moment, which opposes the spin and is usually as large or larger. The real moments on neptunium, and their order, may be quite different, or they may vanish.", "Neptunium has no stable isotope, so this crystal is radioactive.", "Its two gaps alone don't show whether spin–orbit coupling has inverted the bands.", "With spin–orbit coupling a gap in r²SCAN+rVV10 is usually too narrow, unless the bands are inverted, so it needn't be nearer the real one than the gap without.", "r²SCAN+rVV10 can choose the wrong magnetic order, or give one to a crystal that really has none."], "values": {"formation_energy_eV_per_atom": -1.0, "energy_above_hull_meV_per_atom": 75, "cohesive_energy_eV_per_atom": 3.76, "band_gap_eV": 0.55, "gap_is_direct": false, "least_direct_gap_eV": 0.64, "density_g_per_cm3": 7.52, "volume_Å3_per_atom": 26.74, "magnetic_order": "antiferromagnetic", "kind_of_order_is_decided_in_this_method": true, "net_moment_μB_per_formula_unit": 0.0, "formation_energy_with_spin_orbit_eV_per_atom": -0.978, "band_gap_with_spin_orbit_eV": 0.36, "dimensions_of_bonding": 3, "is_polar": false, "nearest_neighbours_Å": {"Np–Se": 2.65, "Li–Se": 2.74, "Tl–Se": 3.18}, "neighbours": {"Li": "6 Se (2 at 2.74 and 4 at 2.88 Å) [LiSe₆ octahedron]", "Tl1": "6 Se at 3.26 Å [TlSe₆ octahedron, angles 77 to 103°]", "Tl2": "6 Se (2 at 3.18 and 4 at 3.22 Å) [TlSe₆ octahedron, angles 75 to 105°]", "Np": "6 Se (2 at 2.65 and 4 at 2.83 Å) [NpSe₆ octahedron, angles 85 to 95°]", "Se1": "1 Li at 2.74 Å, 2 Np at 2.83 Å and 3 Tl (1 at 3.18 and 2 at 3.26 Å)", "Se2": "1 Np at 2.65 Å, 2 Li at 2.88 Å and 3 Tl (2 at 3.22 and 1 at 3.26 Å)"}, "shortest_distances_of_other_pairs_Å": {"Li–Np": 3.98, "Tl–Tl": 3.98}, "lowest_mixture_of_other_formulas": [{"formula": "Tl4NpSe4", "space_group": "C2/m", "share_of_atoms": 0.45, "formation_energy_eV_per_atom": -0.881, "structure_is_from": "Alexandria"}, {"formula": "Np2Se5", "space_group": "P4_2/nmc", "share_of_atoms": 0.263, "formation_energy_eV_per_atom": -1.431, "structure_is_from": "the Materials Project"}, {"formula": "Li2Se", "space_group": "Fm-3m", "share_of_atoms": 0.188, "formation_energy_eV_per_atom": -1.42, "structure_is_from": "the Materials Project"}, {"formula": "TlSe", "space_group": "I4/mcm", "share_of_atoms": 0.1, "formation_energy_eV_per_atom": -0.371, "structure_is_from": "the Materials Project"}], "energy_above_that_mixture_meV_per_atom": 75}, "structure": {"cell": {"a": 6.786, "b": 4.163, "c": 7.901, "beta": 106.55}, "sites": [["Li", "1a", 0, 0, 0], ["Tl", "1f", 0, 0.5, 0.5], ["Tl", "1g", 0.5, 0, 0.5], ["Np", "1e", 0.5, 0.5, 0], ["Se", "2m", 0.2663, 0, 0.7958], ["Se", "2n", 0.2506, 0.5, 0.2047]], "relaxed_in": "r²SCAN+rVV10", "before_relaxation": {"source": "a calculated one from the Alexandria database", "space_group": "P2/m", "cell": {"a": 6.944, "b": 4.179, "c": 7.979, "beta": 106.84}, "sites": [["Li", "1a", 0, 0, 0], ["Tl", "1f", 0, 0.5, 0.5], ["Tl", "1g", 0.5, 0, 0.5], ["Np", "1e", 0.5, 0.5, 0], ["Se", "2m", 0.2723, 0, 0.8009], ["Se", "2n", 0.25, 0.5, 0.1999]]}}, "notes_on_the_results": {"notes": ["Through its 6 Se, Li shares edges with 2 Li, 6 Tl and 4 Np, and corners with 6 Tl. Through its 6 Se, Tl1 shares edges with 4 Li, 6 Tl and 2 Np, and corners with 6 Np. Through its 6 Se, Tl2 shares edges with 2 Li, 6 Tl and 4 Np, and corners with 6 Li. Through its 6 Se, Np shares edges with 4 Li, 6 Tl and 2 Np, and corners with 6 Tl.", "Its gap is called direct or indirect in the zone of the magnetic cell, which is twice as large as the crystal's primitive cell and folds its bands. r²SCAN puts the filled 5f levels of neptunium too high and the empty ones too low, so the real gap may be much wider than r²SCAN's."]}, "run_times": {"relaxation_and_ground_state": ["The learned potential PET-OMat, first guess at the structure, which DFT may not use (8 atoms): 7 s on 4 vCPUs (Intel Xeon).", "r²SCAN+rVV10 single point, 2 runs (8 atoms): 41 s (140 k-points, light settings) and 97 s (48 k-points, spin-polarised) on 4 vCPUs (Intel Xeon).", "r²SCAN+rVV10 single point, 12 runs (spin-polarised, light settings): from 24 s (8 atoms, 168 k-points) to 63 s (16 atoms, 84 k-points) on 16 vCPUs, summing to 8.5 min.", "r²SCAN+rVV10 relaxation, 4 runs (spin-polarised): from 2.9 min (16 atoms, 100 k-points, 2 steps) to 3.9 min (16 atoms, 48 k-points, 7 steps) on 16 vCPUs, summing to 13 min.", "r²SCAN+rVV10 single point with band energies, 4 runs (16 atoms, spin-polarised): from 69 s (36 k-points, bands at 10 k-points) to 2.5 min (100 k-points, bands at 10 k-points) on 16 vCPUs (Intel Xeon), summing to 8.2 min.", "r²SCAN+rVV10+SOC single point with band energies, 2 runs (16 atoms, 36 k-points): 11 min (bands at 10 k-points) and 31 min (with a search for the band edges over many further k-points) on 16 vCPUs (Intel Xeon).", "Together these used 19 vCPU-hours."]}}